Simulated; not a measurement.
{"formula": "CaCu3V4O12", "space_group": "R-3", "property": "magnetic ordering temperature, exchange couplings and magnons", "method": {"name": "r²SCAN linear response, with a classical Monte Carlo", "program": "The DFT code and UppASD 6.0.2", "known_error": "For each of ten metals of 3d elements in our tests, it gave too high an ordering temperature, by a factor of up to two, and for SrFeO₃ by four."}, "notes": ["The spins are turned slightly, with all the electrons free to relax, and the energy is mapped on E = −Σ J e·e over pairs of unit vectors, so a positive J favours parallel spins.", "The response is on a k-mesh of 512 points, with 212 empty bands and a smearing of 0.1 eV.", "The response leaves out the U with which the crystal was relaxed.", "The Curie–Weiss temperature is much rougher than an ordering temperature, and can have the wrong sign where couplings compete.", "A coupling's neighbours are the number of such pairs that an atom of its first site has, on average.", "An element's sites are numbered as they come in the structure.", "The remaining notes are on the crystal's structure and ground state.", "The measured crystal that matches it was made under high pressure, and may be only metastable at normal pressure.", "r²SCAN binds monovalent Cu in oxides too weakly against divalent Cu and the metal, by about 0.1 eV for each Cu atom in our test against measurement. So it makes Cu₂O unstable against CuO and Cu, though the real one is stable.", "r²SCAN+U can choose the wrong magnetic order, or give one to a crystal that really has none.", "With a U, an order of the d orbitals can distort a crystal far more than it really does."], "caution": "Some of these results are doubtful; see the notes after them.", "values": {"curie_temperature_K": 334, "mean_field_temperature_K": 427, "curie_weiss_temperature_K": 426, "model_keeps_the_order": true, "magnon_bandwidth_meV": 533, "mean_spins_within_spheres_μB": {"V2": 0.71, "V1": 0.65}, "chief_couplings": [{"pair": "V2–V2", "distance_Å": 3.65, "neighbours": 4, "J_meV": 13.5}, {"pair": "V2–V2", "distance_Å": 5.16, "neighbours": 4, "J_meV": 2.3}, {"pair": "V2–V2", "distance_Å": 5.16, "neighbours": 4, "J_meV": 1.2}, {"pair": "V2–V2", "distance_Å": 6.31, "neighbours": 8, "J_meV": {"from": -0.5, "to": 2.8}}, {"pair": "V2–V2", "distance_Å": 7.29, "neighbours": 2, "J_meV": -1.1}, {"pair": "V2–V2", "distance_Å": 7.29, "neighbours": 4, "J_meV": 0.3}, {"pair": "V2–V1", "distance_Å": 3.65, "neighbours": 2, "J_meV": 15.2}, {"pair": "V2–V1", "distance_Å": 5.16, "neighbours": 2, "J_meV": 2.1}, {"pair": "V2–V1", "distance_Å": 5.16, "neighbours": 2, "J_meV": 0.8}]}, "structure": {"cell": {"a": 10.324, "c": 6.3}, "sites": [["Ca", "3a", 0, 0, 0], ["Cu", "9e", 0.5, 0, 0], ["V", "3b", 0, 0, 0.5], ["V", "9d", 0.5, 0, 0.5], ["O", "18f", 0.0183, 0.1593, 0.6789], ["O", "18f", 0.0443, 0.2645, 0.074]], "relaxed_in": "r²SCAN+U (U = 1 eV on V)", "starting_structure": "a measured one from the Crystallography Open Database"}, "measured": ["Measurements find no magnetic order (quoted by Tanaka et al., arXiv:0811.4344, 2008)."], "ground_state": {"method": "r²SCAN+U", "program": "dft", "energy_above_hull_meV_per_atom": 14, "magnetic_order": "ferrimagnetic"}, "notes_on_the_results": {"notes": ["An oxide or a halide without a gap is often a false metal, whose couplings can be far from the real crystal's.", "In this calculation it is a metal. The moment on Cu (0.50 μB) counts as induced, and not as a spin.", "All of one atom's couplings add up to: V2 +109, V1 +114 meV. The model fades them out between 7 and 14 Å, and each sum is of the faded ones, though the chief couplings are given whole.", "In the model this order is stable against every small turn, so no spiral, canting or other order lies lower.", "Moments this small change their size as they turn, which the model leaves out, so the temperatures may be wrong by a factor of two or more.", "The magnons are from linear spin-wave theory without anisotropy, and the stiffness D of ħω = Dq² is 2470 meV Å², the geometric mean of three principal values that run from 2100 to 2700. That is an exchange stiffness A of 5.1 pJ/m. The stiffness is for the crystal's own net moment, which is 0.36 times the sum of the model's spins. With the two so far apart, neither stiffness is given as a value. The higher magnons would be broadened by the electrons' spin flips.", "The remaining notes are on the crystal's structure and ground state.", "The crystal's relaxation began in space group Im-3 with 20 atoms in the primitive cell, and didn't keep that symmetry.", "The crystal comes out as a metal with its U, which suits insulators: a U favours moments, and an order of charges or orbitals that would open a gap can be missed."]}, "run_times": {"this_property": ["r²SCAN single point (20 atoms, 96 k-points, spin-polarised, light settings): 22 s on 16 vCPUs (AMD EPYC).", "r²SCAN single point with exchange couplings (20 atoms, 8×8×8 k-mesh, spin-polarised): 1.9 h on 32 vCPUs (AMD EPYC).", "UppASD, classical Heisenberg Monte Carlo temperature scan with the model's ground state and spin waves (4 spins and 500 couplings per cell, supercells of some thousands of spins): 24 s on 16 vCPUs (AMD EPYC).", "Together these used 61 vCPU-hours."]}}